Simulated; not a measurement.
{"formula": "PtSi3As2", "space_group": "P1", "property": "Seebeck coefficient against doping and temperature", "of": {"carriers": "holes"}, "method": {"name": "Boltzmann equation at a constant relaxation time, on HSE06's bands with spin–orbit coupling, as our own script fitted them to its levels and r²SCAN's", "program": "The DFT code and BoltzTraP2 26.3.1", "known_error": "In our tests on 16 doped crystals with gaps under 1 eV in r²SCAN, it missed 66 measured coefficients by 20 μV/K in the median, and nine in ten by under 70. Our checks add no k-points between the lines that a note describes, so a value can occasionally be off by several times what they show, above all where many bands cross near an edge, as in a supercell."}, "notes": ["Each mass is that of one parabolic band with as many holes and the same conductivity or Seebeck coefficient. Those are of the holes alone, and count the undoped crystal's own among them.", "The values without an axis are for grains of all orientations side by side. In so low a symmetry the axes are the conductivity's principal ones, which are found anew at each doping and temperature.", "While one sign of carrier conducts, the coefficient depends on how the relaxation time changes with energy, and not on its length. The second set of values has scattering in proportion to the density of states, which in doped crystals missed measurements by more, nearly always falling short, and sometimes had the wrong sign.", "The highest power factor is sought among the dopings of 10¹⁷ to 10²¹ per cm³ that give the coefficient the carriers' own sign, and leave the Fermi level within 0.5 eV of the gap.", "Doping only moves the Fermi level in the static crystal's bands, which is crude at 10²¹ per cm³. Phonon drag and polarons are left out, and whether the crystal can be so doped or so heated isn't calculated."], "caution": "Some of these results are doubtful; see the notes after them.", "structure": {"cell": {"a": 4.981, "b": 5.672, "c": 8.334, "alpha": 91.86, "beta": 93.25, "gamma": 108.06}, "sites": [["Pt", "1a", 0, 0, 0], ["Pt", "1a", 0.1417, 0.277, 0.428], ["Si", "1a", 0.1945, 0.7468, 0.8361], ["Si", "1a", 0.3239, 0.0518, 0.2341], ["Si", "1a", 0.4845, 0.312, 0.6563], ["Si", "1a", 0.7251, 0.6182, 0.102], ["Si", "1a", 0.8125, 0.2491, 0.1872], ["Si", "1a", 0.8188, 0.9044, 0.5021], ["As", "1a", 0.3373, 0.4081, 0.9124], ["As", "1a", 0.4394, 0.6853, 0.3144], ["As", "1a", 0.6402, 0.9866, 0.7515], ["As", "1a", 0.9402, 0.5613, 0.5942]], "relaxed_in": "r²SCAN", "starting_structure": "a calculated one from the Alexandria database"}, "values": {"net_doping_per_cm3": [1e+18, 1e+19, 1e+20, 1e+21], "seebeck_coefficient_microvolt_per_K": {"300 K": [477, 289, 138, 43], "600 K": [605, 410, 226, 84], "900 K": [233, 464, 282, 117]}, "seebeck_coefficient_with_scattering_by_density_of_states_microvolt_per_K": {"300 K": [359, 177, 63, 16], "600 K": [491, 301, 132, 33], "900 K": [-105, 349, 190, 57]}, "seebeck_coefficient_by_axis_microvolt_per_K": {"best conducting": {"300 K": [474, 286, 136, 41], "600 K": [601, 405, 221, 78], "900 K": [488, 465, 275, 107]}, "second": {"300 K": [478, 291, 142, 44], "600 K": [609, 417, 233, 95], "900 K": [-35, 463, 296, 136]}, "third": {"300 K": [488, 299, 145, 51], "600 K": [616, 422, 237, 96], "900 K": [-16, 463, 295, 130]}}, "conductivity_over_relaxation_time_1e18_per_ohm_m_s": {"300 K": [0.077, 0.75, 6.9, 46], "600 K": [0.063, 0.63, 5.9, 43], "900 K": [0.1, 0.53, 5.1, 40]}, "conductivity_over_relaxation_time_by_axis_1e18_per_ohm_m_s": {"best conducting": {"300 K": [0.16, 1.6, 14, 90], "600 K": [0.13, 1.3, 12, 83], "900 K": [0.15, 1.0, 9.8, 74]}, "second": {"300 K": [0.042, 0.41, 3.9, 27], "600 K": [0.036, 0.36, 3.4, 26], "900 K": [0.088, 0.32, 3.0, 26]}, "third": {"300 K": [0.03, 0.29, 2.7, 21], "600 K": [0.027, 0.26, 2.5, 21], "900 K": [0.061, 0.24, 2.3, 19]}}, "undoped_seebeck_coefficient_microvolt_per_K": {"600 K": -188, "900 K": -165}, "undoped_seebeck_coefficient_with_scattering_by_density_of_states_microvolt_per_K": {"600 K": -503, "900 K": -346}, "undoped_seebeck_coefficient_by_axis_microvolt_per_K": {"best conducting": {"600 K": -399, "900 K": -296}, "second": {"600 K": 180, "900 K": 114}, "third": {"600 K": -321, "900 K": -268}}, "undoped_conductivity_over_relaxation_time_1e18_per_ohm_m_s": {"600 K": 0.0037, "900 K": 0.097}, "undoped_conductivity_over_relaxation_time_by_axis_1e18_per_ohm_m_s": {"best conducting": {"600 K": 0.0054, "900 K": 0.13}, "second": {"600 K": 0.0038, "900 K": 0.088}, "third": {"600 K": 0.002, "900 K": 0.071}}, "undoped_carriers_of_each_sign_per_cm3": {"600 K": 2.2e+16, "900 K": 6.5e+17}, "fermi_level_below_the_valence_band_top_eV": {"300 K": [-0.06, 0.0, 0.09, 0.26], "600 K": [-0.21, -0.09, 0.04, 0.25], "900 K": [-0.37, -0.21, -0.02, 0.22]}, "conductivity_mass_in_electron_masses": {"300 K": [0.37, 0.37, 0.41, 0.61], "600 K": [0.45, 0.45, 0.48, 0.65], "900 K": [0.54, 0.54, 0.56, 0.71]}, "seebeck_mass_in_electron_masses": {"300 K": [0.88, 0.93, 1.2, 1.4], "600 K": [1.2, 1.2, 1.3, 1.5], "900 K": [1.3, 1.3, 1.4, 1.5]}, "highest_power_factor_over_relaxation_time_1e10_W_per_m_K2_s": {"300 K": 14, "600 K": 37, "900 K": 59}, "doping_at_that_power_factor_per_cm3": {"300 K": 2e+20, "600 K": 4e+20, "900 K": 5e+20}, "seebeck_coefficient_at_that_power_factor_microvolt_per_K": {"300 K": 105, "600 K": 140, "900 K": 156}, "gap_of_these_bands_eV": 0.76}, "ground_state": {"method": "r²SCAN", "program": "dft", "energy_above_hull_meV_per_atom": 0, "magnetic_order": "none"}, "notes_on_the_results": {"notes": ["The bands are r²SCAN's, corrected by a fit to HSE06's own levels at 40 k-points. Near the edges the fit misses a point that is left out of it by about 5 meV, on average.", "The bands have a gap of 0.76 eV. HSE06 was made self-consistent on a thin k-mesh, which can widen a narrow gap by about 0.05 eV.", "Within 0.3 eV of their top, the valence bands have maxima at a point near k = (0.39, −0.64, 0.21) (2 valleys, in one spin–orbit branch), at a point near k = (0.39, −0.62, 0.19) (2 valleys, in one spin–orbit branch, 0.03 eV lower), at a point near k = (0.37, 0.17, 0.4) (2 valleys, in one spin–orbit branch, 0.05 eV lower) and at a point near k = (0.37, 0.13, 0.42) (2 valleys, in one spin–orbit branch, 0.10 eV lower). Here k is in the reciprocal axes of the conventional cell. Valleys with a barrier of under 15 meV between them count as one. Where the coupling parts the spins, a valley that is named for a point may lie beside it. Where two bands cross, the interpolation can make the crossing look like a valley.", "The sums count the calculated bands' states within 1.2 eV of the band edges, with BoltzTraP2's limit on the Fermi function's argument (fd._FD_XMAX) set to 60. For the second set, our script finds the mean squared velocity at each energy in bins of 0.005 meV, on up to eight randomly shifted k-meshes.", "BoltzTraP2 interpolated the bands from 2,468 k-points that symmetry leaves distinct, and misses further points near the edges by about 1 meV. The crystal's lattice planes lie up to 8.3 Å apart, so each k-point near a band edge was put on a line of 16 across the zone, at right angles to those planes. As a check, the sums were repeated with lines of half as many, and with a Fourier series that is smoother from one line to the next, each time with other random shifts. That changes the given tables of Seebeck coefficients and conductivities by 5% or less, with a coefficient's size taken as at least 86 μV/K and at most 500.", "The undoped crystal's own electrons and holes change the coefficient by 10 μV/K or more up to 10¹⁹ per cm³ at 900 K, and the second set's often at heavier doping and lower temperature too. Those values hang on the gap, and on giving electrons and holes the same relaxation time.", "The undoped values hang on the gap, and the coefficient above all on the assumption that electrons and holes have the same relaxation time. At 600 K they hold only for a perfect crystal, since a real one's defects can outnumber so few carriers. At 300 K so few carriers cross the gap that they aren't given.", "The remaining notes are on the crystal's structure and ground state.", "At its size, the gap in r²SCAN is typically 20 to 40% too narrow, by our tests, and can be under half the real one."]}, "run_times": {"this_property": ["r²SCAN+SOC single point with band energies, 10 runs (12 atoms, 90 k-points): from 24 s (bands at 10 k-points) to 67 s (bands at 89 k-points) on 16 vCPUs (AMD EPYC), summing to 7.8 min.", "Gaussian-process model of a hybrid's correction to the bands, 3 runs: 2 to 3 s each on 4 vCPUs (AMD EPYC), summing to 7 s.", "HSE06+SOC single point with band energies, 2 runs (12 atoms, 18 k-points, light settings): 2.4 min (bands at 12 k-points) and 2.5 min (bands at 18 k-points) on 16 vCPUs (AMD EPYC).", "r²SCAN+SOC single point with band energies, 15 runs (12 atoms, 90 k-points): from 62 s (bands at 123 k-points) to 3.6 min (bands at 122 k-points) on 16 vCPUs (Intel Xeon), summing to 30 min.", "BoltzTraP2, band interpolation and Boltzmann transport, 3 runs (12 atoms, 14 bands): from 51 s (1,920 irreducible k-points) to 71 s (2,468 irreducible k-points) on 4 vCPUs (AMD EPYC), summing to 3.0 min.", "BoltzTraP2, band interpolation and search for valleys (12 atoms, 14 bands, 634 irreducible k-points): 11 s on 4 vCPUs (AMD EPYC).", "Together these used 12 vCPU-hours."]}}